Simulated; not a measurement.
{"formula": "YVS4", "space_group": "P-1", "property": "one free layer's structure and bands, and the energy to peel it off the crystal", "method": {"name": "r²SCAN+rVV10, with HSE06 for the gap that is marked so", "program": "dft", "known_error": "In our tests its exfoliation energies lay within the wide scatter of measurements for three crystals and 35% under the one measurement for a fourth, the gaps of 11 monolayers were on average a fifth narrower than tunnelling spectra give on a substrate (which itself narrows them), and the ionisation energies of three dichalcogenides were within 0.15 eV of the usual values on a substrate, so that with the narrow gaps their affinities came out 0.4 to 0.6 eV too large, while wide-gap BN's ionisation energy was 1.5 eV too small. Those tests were all without HSE06."}, "notes": ["Here k is in the reciprocal vectors of the layer's cell.", "The layer's values leave out spin–orbit coupling.", "The shortest contact between the crystal's layers is S–S.", "The layer was relaxed with about 14 Å of vacuum between its images, keeping its symmetry, and wasn't tested for distortions or unstable vibrations. Its cell is converged to about 0.3% by its stress, with any steps made between relaxations in fixed cells.", "The space group and the ground state are the bulk crystal's, as are the sizes of the errors in the later notes, though their warnings about the method hold for the layer too.", "The remaining notes are on the crystal's structure and ground state.", "The gap in r²SCAN+rVV10 is typically 20 to 30% too narrow, by our tests."], "caution": "Some of these results are doubtful; see the notes after them.", "structure": {"free_layer": {"layer_group_in_its_standard_setting": "p-1", "cell": {"a": 6.506, "b": 6.732, "gamma": 98.76}, "columns": ["element", "x", "y", "height_Å"], "atoms": [["Y", 0.2019, 0.7952, -0.434], ["Y", 0.7981, 0.2048, 0.434], ["V", 0.6972, 0.7507, -1.354], ["V", 0.3028, 0.2493, 1.354], ["S", 0.4326, 0.7207, -2.592], ["S", 0.9197, 0.0119, -1.824], ["S", 0.8824, 0.5102, -1.495], ["S", 0.4006, 0.2089, -0.661], ["S", 0.5995, 0.7911, 0.661], ["S", 0.1176, 0.4898, 1.495], ["S", 0.0803, 0.9881, 1.824], ["S", 0.5674, 0.2793, 2.592]], "relaxed_in": "r²SCAN+rVV10"}, "bulk_crystal": {"cell": {"a": 6.532, "b": 6.695, "c": 6.795, "alpha": 86.1, "beta": 89.73, "gamma": 81}, "sites": [["Y", "2i", 0.205, 0.201, 0.067], ["V", "2i", 0.2996, 0.7626, 0.8026], ["S", "2i", 0.0798, 0.0326, 0.7352], ["S", "2i", 0.1129, 0.5249, 0.777], ["S", "2i", 0.4021, 0.7819, 0.0993], ["S", "2i", 0.4402, 0.2559, 0.3829]], "relaxed_in": "r²SCAN+rVV10", "starting_structure": "a calculated one from the Open Quantum Materials Database"}}, "values": {"exfoliation_energy_meV_per_Å2": 15.3, "exfoliation_energy_meV_per_atom": 55, "layer_band_gap_eV": 1.61, "layer_gap_is_direct": false, "layer_least_direct_gap_eV": 1.76, "layer_valence_top_at": "k = (0.5, 0)", "layer_conduction_bottom_at": "Γ", "layer_band_gap_hse06_eV": 2.34, "layer_ionisation_energy_eV": 6.94, "layer_electron_affinity_eV": 5.32, "layer_magnetic_order": "none", "layer_thickness_between_outermost_nuclei_Å": 5.18, "layer_strain_when_freed_percent": {"least": -0.4, "greatest": 0.6}, "layer_spacing_in_the_crystal_Å": 6.78, "shortest_contact_between_layers_Å": 3.44}, "ground_state": {"method": "r²SCAN+rVV10", "program": "dft", "energy_above_hull_meV_per_atom": 102, "magnetic_order": "none"}, "notes_on_the_results": {"notes": ["Where the edges lie is less sure than the gap, since other valleys may come close.", "In HSE06, by the DFT code, at the same positions and without spin–orbit coupling, the layer's gap is 2.34 eV, indirect by 0.14 eV. The crystal's gap in HSE06 is 2.22 eV."]}, "run_times": {"this_property": ["r²SCAN+rVV10 single point, 7 runs (12 atoms, 4×4×4 k-mesh): 5 to 8 s each on 16 vCPUs (AMD EPYC), summing to 47 s.", "r²SCAN+rVV10 single point, 2 runs (12 atoms, 16 k-points, cell with vacuum): 16 to 17 s each on 4 vCPUs (AMD EPYC).", "r²SCAN+rVV10 relaxation in a fixed cell, 5 runs (12 atoms, 16 k-points, cell with vacuum): from 10 s (5 steps) to 13 s (6 steps) on 16 vCPUs (AMD EPYC), summing to 57 s.", "r²SCAN+rVV10 single point with band energies, 3 runs (12 atoms, 16 k-points, cell with vacuum): from 8 s (bands at 17 k-points) to 16 s (bands at 66 k-points) on 16 vCPUs (AMD EPYC), summing to 39 s.", "HSE06 single point with band energies (12 atoms, 12 k-points, bands at 2 k-points, cell with vacuum): 17 s on 32 vCPUs (AMD EPYC).", "HSE06 single point with band energies (12 atoms, 48 k-points, bands at 5 k-points): 23 s on 16 vCPUs (AMD EPYC).", "Together these used 56 vCPU-minutes."]}}